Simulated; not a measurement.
{"formula": "Ag3SbSe2S2", "space_group": "C2", "property": "large polarons", "method": {"name": "r²SCAN+rVV10, by Fröhlich's model and Feynman's solution of it, from the band masses, the Born charges and the vibrations at Γ, with the response to a field in r²SCAN", "program": "dft", "known_error": "In our tests on six simple semiconductors and halides, the electrons' coupling lay within 20% of the value that follows from measurements in five (listed by Devreese, arXiv:cond-mat/0004497) and was half of it in CuCl (whose measured phonon we took from memory), and holes, edges of d or f bands and compounds of Pb, Bi or Po weren't tested."}, "notes": ["Spin–orbit coupling is left out. Where an edge is made of the levels of Sb or Se, other than s levels, it can change that carrier's mass severalfold, and the other values change with the mass.", "Masses are in electron masses, at the polar phonons' energy from each band edge, and α is the Fröhlich coupling. The model leaves out short-range forces, which can trap a carrier whatever its α.", "The remaining notes are on the crystal's structure and ground state.", "r²SCAN+rVV10 puts Cu's and Ag's filled d levels too high, so such a compound's gap is typically 0.6 to 1.1 eV too narrow, and can close."], "caution": "Some of these results are doubtful; see the notes after them.", "structure": {"cell": {"a": 12.639, "b": 5.698, "c": 6.149, "beta": 118.61}, "sites": [["Ag", "2a", 0, 0, 0], ["Ag", "4c", 0.2191, 0.3434, 0.2694], ["Sb", "2b", 0, 0.4438, 0.5], ["Se", "4c", 0.1435, 0.169, 0.8354], ["S", "4c", 0.1099, 0.6717, 0.3511]], "relaxed_in": "r²SCAN+rVV10", "starting_structure": "a calculated one from the Open Quantum Materials Database"}, "values": {"electron_frohlich_coupling": null, "electron_polaron_binding_meV": null, "electron_polaron_mass_m_e": null, "hole_frohlich_coupling": null, "hole_polaron_binding_meV": null, "hole_polaron_mass_m_e": null, "mean_longitudinal_polar_phonon_meV": null}, "ground_state": {"method": "r²SCAN+rVV10", "program": "dft", "energy_above_hull_meV_per_atom": 42, "magnetic_order": "none"}, "notes_on_the_results": {"notes": ["A polar vibration is so soft that the coupling depends on small errors in the forces. The lowest polar one lies at 39 cm⁻¹, and its kinetic energy is 69% Ag and 26% Se. Adding (2.5 meV)² to the square of each vibration's energy changes the coupling by more than our limit of 8%.", "ε∞ is 9.78 and ε₀ is 12.7, and 1/ε∞ − 1/ε₀, as a mean over directions, is 0.0236. The longitudinal polar modes that screen most lie between 5 and 43 meV. One mean stands for them only roughly. Of all this, only ε∞ counts as a value.", "Electrons, at Γ: the conductivity mass is 0.17, and α uses ⟨√m⟩² = 0.17. Summed over the polar modes, α is 0.29, and with a mean phonon of 18 meV the length √(ħ/2mω) is 35.0 Å. The polaron is bound by 5.2 meV, and its mass is 0.18. None of these numbers for the electrons counts as a value, since they rest on that soft vibration.", "Holes, at Γ: the conductivity mass is 0.31, and α uses ⟨√m⟩² = 0.42. Summed over the polar modes, α is 0.45, and with a mean phonon of 18 meV the length √(ħ/2mω) is 22.4 Å. The polaron is bound by 8.2 meV, and its mass is 0.34. With the band's anisotropy, the coupling is taken to add to the polaron's mass as α = 0.64 would in a round band. By direction and band, the masses run from about 0.12 to 1.4 or more, so one mass stands for them only roughly. None of these numbers for the holes counts as a value, since they rest on that soft vibration.", "With so narrow a calculated gap, ε∞ and a light band's mass can be far off, and the polarons' values with them.", "The remaining notes are on the crystal's structure and ground state.", "The crystal's relaxation moved far from the starting structure."]}, "run_times": {"this_property": ["r²SCAN+rVV10 finite-difference Γ-point phonons with their ground state (8 atoms, 200 k-points): 3.0 min on 16 vCPUs (AMD EPYC).", "r²SCAN DFPT permittivity and Born charges with their ground state (8 atoms, 200 k-points, further k-points of its own for the field's response): 76 s on 16 vCPUs (AMD EPYC).", "r²SCAN+rVV10 single point with band energies (8 atoms, 120 k-points, bands at 105 k-points): 11 s on 16 vCPUs (AMD EPYC).", "r²SCAN+rVV10 single point with band energies (8 atoms, 120 k-points, bands at 8 k-points): 13 s on 4 vCPUs (AMD EPYC).", "Together these used 73 vCPU-minutes."]}}